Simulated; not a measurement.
{"fragment": "SiH3SiHSiH3", "formula": "Si3H7", "face": "ZrSi₂(021)", "about": "Part of a network of reactions for the thermal atomic layer deposition of ZrSi2 on itself. The slab was cut from the crystal at rev-vdW-DF2's lattice (a = 3.698, b = 14.789, c = 3.674 Å), and is 8.9 Å thick, with its lowest 56% of atoms held and Si outermost. In rev-vdW-DF2 it had the lowest surface energy, by only 2.8%, of 36 endings of 9 low-index faces that aren't polar, each in its smallest cell, at chemical potentials midway between those of the film's equilibria with its two neighbouring solids. In rev-vdW-DF2's tests of this slab with Cl, CO and an adatom, a finer k-mesh than the energies' moved an energy of adsorption by up to 0.02 eV (1.3%), a wider cell (where the site was the same) by 0.03 eV (2.3%), and more held layers by 0.10 eV (7.1%), where the percentages are of those energies' mean size. By rev-vdW-DF2's static energies this ending would take up more Si even at the film's Si-poor limit, so a lone fragment here binds to a face that would probably be partly covered.", "method": "Plane-wave PAW DFT. rev-vdW-DF2 made the structures and vibrations, from starts that learned potentials proposed, and r²SCAN+rVV10, optB88-vdW and RPBE are single points on those structures. optB88-vdW is close kin to rev-vdW-DF2, so their agreement shows little, and RPBE has no dispersion, so it binds large fragments too weakly. A star marks what is adsorbed. Each fragment is alone in its cell on a clean face, where a film that grows is crowded and rough. Energies are electronic, with no zero-point energy unless they say so. The slab is Zr18Si36, with its lowest 30 atoms held, in a cell of 0.92 nm² by 27.5 Å, with a dipole correction. Its k-mesh is 2×2 shifted for structures and 3×3 for energies, which are extrapolated from a Gaussian smearing of 0.2 eV. Each energy had a search for lower electronic states. rev-vdW-DF2's also tested for a magnet, and the other methods have spin only where it found one. Free molecules and solids were relaxed in rev-vdW-DF2 too, in cells and meshes of their own, and each method has one cutoff for them and the slab. Atoms count as bonded within 1.22 times the sum of their covalent radii plus 0.1 Å, and hollows of different stacking aren't told apart. Wavenumbers are with the slab held still, so by the reduced mass the stretch of a bond to one of its atoms is too low, by up to about half where that atom is much the lighter.", "search": "The learned potential PET-MAD relaxed 112 starts, which were made by docking it at random sites. It then tried 64 changes to the lowest. Another learned potential relaxed 144 more starts. DFT relaxed 5 of the proposed structures.", "known_errors": ["Against 9 binding energies of H, O and small molecules on Ru, Rh and Ir, derived from measurements, the mean absolute error was 0.33 eV (29% of the mean size) in rev-vdW-DF2, 0.49 (43%) in r²SCAN+rVV10, 0.33 (29%) in optB88-vdW and 0.29 (25%) in RPBE. In rev-vdW-DF2, all of them were too strong. RPBE's error is mostly that of NH₃ and two alkanes, which it binds too weakly or not at all. In rev-vdW-DF2, 7 differences between them of over 0.2 eV (0.61 on average) were 25% off, and 100% had the right sign. So rev-vdW-DF2 missed our pass mark (0.2 eV and 25%, with differences under 50% off and 85% right in sign). Trends between faces are barely tested. No measured case had a halogen, a precursor or a large ligand, or was on Mo or a compound.", "A random 75 early fragments were searched again, about three times as hard and from another seed. In rev-vdW-DF2 that found a state over 0.1 eV lower (3% of a mean formation energy) in 6 of them, by at most 0.8 eV. The larger ones among them had had about 50 to 65 starts on PET-MAD, where later ones have 112."], "first_starts_that_became_something_else_on_PET-MAD": {"SiH3SiSiH3* + H*": 8, "SiH3SiHSiH2* + H*": 1}, "formation_energy_eV": {"reaction": "3 SiH4(g) → SiH3SiHSiH3* + 2.5 H2(g)", "rev-vdW-DF2": -1.46, "r²SCAN+rVV10": -1.46, "optB88-vdW": -1.35, "RPBE": -0.38, "range": "1.08 eV, 93% of their mean size (0.11 eV without RPBE)", "signs": "agree"}, "in_rev-vdW-DF2": {"bonded": "Si to 1 Si and 1 Zr; H to 1 Zr (×2); Si to 1 Zr", "bonds_to_the_slab_Å": {"Si5–Si(s)": [2.33], "Si5–Zr(s)": [2.94], "H6–Zr(s)": [2.15], "Si7–Zr(s)": [3.15], "H9–Zr(s)": [2.08]}, "own_bonds_Å": {"Si1–H2": 1.49, "Si1–H3": 1.49, "Si1–H4": 1.49, "Si1–Si5": 2.35, "Si5–H6": 1.57, "Si5–Si7": 2.37, "Si7–H8": 1.49, "Si7–H9": 1.56, "Si7–H10": 1.51}, "bader_charge_e": -0.29, "bader_charges_e": {"Si1": 2.03, "Si5": 0.38, "Si7": 1.83}, "work_function_eV": {"clean": 4.95, "with_it": 4.55}, "d_band_centre_of_the_bonded_atoms_when_clean_eV": 1.31, "largest_move_of_a_slab_atom_Å": 0.19, "wavenumbers_cm-1": "46 58 80 90 101 122 168 229 394 398 440 447 482 502 598 636 762 828 873 906 911 1008 1067 1672 1757 2046 2139 2144 2158 2162", "poses_and_their_eV_above_it_on_the_structures_mesh": [["Si to 1 Si and 1 Zr; H to 1 Zr (×2); Si to 1 Zr", 0.0], ["Si to 1 Zr; H to 1 Zr (×2); Si to 1 Si and 1 Zr", 0.0], ["Si to 1 Si and 1 Zr; H to 1 Zr", 0.07], ["H to 1 Zr (×2); Si to 1 Si", 0.36]], "structure_Å": "Si1 0.00 0.00 3.23; H2 0.94 -1.11 3.56; H3 0.77 1.23 2.89; H4 -0.88 0.27 4.41; Si5 -1.26 -0.65 1.36; H6 -2.08 0.67 1.07; Si7 -3.04 -2.12 1.90; H8 -2.62 -3.36 2.61; H9 -4.31 -2.51 1.08; H10 -3.77 -1.25 2.90; Zr(s) -2.23 0.68 -1.08; Si(s) 0.07 -0.94 -0.53; Zr(s) -4.25 -2.39 -1.00"}, "run_times": ["a search for a fragment's poses with the learned potential PET-MAD (64 atoms): 430 s on 16 vCPUs (Intel Xeon).", "relaxations with a learned potential, and not DFT (64 atoms): 23 s on one shared H100.", "rev-vdW-DF2 relaxation of a slab, 6 runs (54 to 64 atoms): 18 to 196 s each on 16 vCPUs (AMD EPYC, Intel Xeon).", "rev-vdW-DF2 single point on a slab, with a search for lower electronic states, 4 runs (54 to 64 atoms): 10 to 330 s each on 16 vCPUs (AMD EPYC, Intel Xeon).", "r²SCAN+rVV10 single point on a slab, with a search for lower electronic states, 2 runs (54 to 64 atoms): 110 to 227 s each on 16 vCPUs (AMD EPYC, Intel Xeon).", "optB88-vdW single point on a slab, with a search for lower electronic states, 2 runs (54 to 64 atoms): 49 to 75 s each on 16 vCPUs (Intel Xeon).", "RPBE single point on a slab, with a search for lower electronic states, 2 runs (54 to 64 atoms): 42 to 48 s each on 16 vCPUs (Intel Xeon).", "rev-vdW-DF2 force constants of an adsorbate by finite differences in the DFT code, 2 runs (64 atoms): 265 to 388 s each on 16 vCPUs (Intel Xeon)."]}